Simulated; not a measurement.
{"formula": "La2RhIn", "space_group": "Cmcm", "property": "orbital make-up of the electronic states", "method": {"name": "r²SCAN, with Löwdin's projections of the states", "program": "our DFT code", "known_error": "In our tests on 61 crystals, our DFT code and VASP agreed within 0.05 eV on a centre and 1 point on a share nine times in ten, but another choice of orbitals often changes a share by 10 to 60% of itself, and typically moves a centre by 0.1 eV, or by 0.3 for an early metal's d and 0.7 for a metal's p."}, "notes": ["Our DFT code projects the states on free atoms' orbitals, made orthogonal by Löwdin's method, and our own script averages over energy, so counts and shares are approximate.", "A shell's centre is the mean energy of the middle 80% of its filled states, over all its element's atoms, and its marks are the means around their 10% and 90% points. Its count includes its share of the bonds, so a formally empty shell has one too.", "Energies are from the Fermi level, and states are counted down to −12 eV, or −17 for La 5d, In 5s and In 5p. A shell may have gaps between its marks, so its centre is a mean and needn't be a level. Weight in a distant band can pull a mark far out, and the centre too.", "Densities of states are of both spins, and are converged to about 5%, except beside narrow peaks and in dips. Those at the Fermi level are averaged over about 0.1 eV, so beside a steep edge they take in its tail.", "The rest of the states lies in shells that aren't named, such as most elements' outer s, or in no orbital, as between the atoms. Most metals' empty p shells aren't projected on, so their neighbours' counts and shares take in part of that weight.", "The d shell of La is wide enough to take in part of the neighbours' states, so its weight in the filled states and at the Fermi level can be too high.", "The f shell of La is empty in the free atom, so its count is mixed in from other states, and its weight in the filled states and at the Fermi level depends much on the projection.", "These states are calculated without spin–orbit coupling, which would split In 5p."], "caution": "The crystal's structure or ground state is in some doubt; see the notes after the results.", "values": {"filled_shells": {"La 5d": {"electrons_per_atom": 2.1, "centre_eV": -1.9, "lower_mark_eV": -4.1, "upper_mark_eV": -0.3}, "La 4f": {"electrons_per_atom": 0.2, "centre_eV": -1.82, "lower_mark_eV": -3.1, "upper_mark_eV": -0.2}, "Rh 4d": {"electrons_per_atom": 8.3, "centre_eV": -2.61, "lower_mark_eV": -3.1, "upper_mark_eV": -1.9}, "In 5s": {"electrons_per_atom": 1.2, "centre_eV": -5.3, "lower_mark_eV": -6.3, "upper_mark_eV": -2.4}, "In 5p": {"electrons_per_atom": 2.0, "centre_eV": -1.54, "lower_mark_eV": -3.8, "upper_mark_eV": -0.2}}, "states_at_the_fermi_level_per_eV_per_atom": 0.7, "mean_states_per_eV_per_atom_in_ranges_from_the_fermi_level": {"−1.5 to 0 eV": 0.64, "−0.3 to 0 eV": 0.85, "0 to 0.3 eV": 0.62, "0 to 1.5 eV": 0.84}, "shares_at_the_fermi_level_percent": {"La 5d": 52, "In 5p": 24, "Rh 4d": 6, "La 4f": 5, "In 5s": 1, "the rest": 12}, "states_at_the_fermi_level_per_eV_per_atom_of_its_element": {"La 5d": 0.72, "La 4f": 0.075, "Rh 4d": 0.18, "In 5s": 0.026, "In 5p": 0.67}}, "structure": {"cell": {"a": 4.045, "b": 15.481, "c": 7.38}, "sites": [["La", "8f", 0, 0.1423, 0.0016], ["Rh", "4c", 0, 0.3148, 0.25], ["In", "4c", 0, 0.4976, 0.25]], "relaxed_in": "r²SCAN", "starting_structure": "a calculated one from the Alexandria database"}, "ground_state": {"method": "r²SCAN", "program": "our DFT code", "energy_above_hull_meV_per_atom": 31, "magnetic_order": "none"}, "notes_on_the_results": {"notes": ["Within 1.5 eV of the Fermi level the density of states, per eV and atom and averaged over about 0.1 eV, is highest (1.34) at the upper end of that range. Within 1.5 eV of the Fermi level it is lowest (0.34) at the lower end of that range.", "The remaining notes are on the crystal's structure and ground state.", "Another structure of this formula, one built by analogy with a form of La₂RhTl, in space group Pnma, lies 26 meV per atom below the crystal."]}, "run_times": {"this_property": ["Our DFT code, r²SCAN single point with density of states (8 atoms, 405 k-points, 2,601-point k-mesh for the density of states): 52 s on 16 vCPUs (Intel Xeon)."]}}